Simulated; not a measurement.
{"formula": "C5H5CdIN6O", "space_group": "P2_1/c", "property": "one free layer's structure and bands, and the energy to peel it off the crystal", "method": {"name": "r²SCAN+rVV10, with HSE06 for the gap that is marked so", "program": "dft", "known_error": "In our tests its exfoliation energies lay within the wide scatter of measurements for three crystals and 35% under the one measurement for a fourth, the gaps of 11 monolayers were on average a fifth narrower than tunnelling spectra give on a substrate (which itself narrows them), and the ionisation energies of three dichalcogenides were within 0.15 eV of the usual values on a substrate, so that with the narrow gaps their affinities came out 0.4 to 0.6 eV too large, while wide-gap BN's ionisation energy was 1.5 eV too small. Those tests were all without HSE06."}, "notes": ["Energies are for each Å² that the layer has in the crystal.", "The layers touch through hydrogen atoms and may be held by hydrogen bonds, which hold none of the crystals in our tests.", "The layer's other figures leave out spin–orbit coupling.", "The shortest contact between the crystal's layers is N–H.", "The layer was relaxed with about 14 Å of vacuum between its images, keeping its symmetry, and wasn't tested for distortions or unstable vibrations.", "The space group and the ground state are the bulk crystal's, as are the sizes of the errors in the later notes, though their warnings about the method hold for the layer too.", "The remaining notes are on the crystal's structure and ground state.", "The gap in r²SCAN+rVV10 is typically 20 to 30% too narrow, by our tests.", "With spin–orbit coupling a gap in r²SCAN+rVV10 is usually too narrow, so it needn't be nearer the real one than the gap without."], "caution": "Some of these results are doubtful; see the notes after them.", "values": {"exfoliation_energy_meV_per_Å2": null, "exfoliation_energy_without_relaxing_the_layer_meV_per_Å2": 39.9, "layer_band_gap_eV": null, "layer_spacing_in_the_crystal_Å": 6.61, "shortest_contact_between_layers_Å": 1.74}, "structure": {"free_layer": {"layer_group_in_its_standard_setting": "p2_1/b11", "cell": {"a": 8.945, "b": 14.43, "gamma": 90.0}, "columns": ["element", "x", "y", "height_Å"], "atoms": [["Cd", 0.592, 0.9088, -1.65], ["Cd", 0.908, 0.4088, -1.65], ["Cd", 0.092, 0.5912, 1.65], ["Cd", 0.408, 0.0912, 1.65], ["C", 0.6167, 0.2592, -1.756], ["C", 0.8833, 0.7592, -1.756], ["C", 0.5196, 0.2005, -1.084], ["C", 0.9804, 0.7005, -1.084], ["C", 0.0126, 0.1994, -0.693], ["C", 0.4874, 0.6994, -0.693], ["C", 0.1744, 0.058, -0.628], ["C", 0.3256, 0.558, -0.628], ["C", 0.1109, 0.1407, -0.022], ["C", 0.3891, 0.6407, -0.022], ["C", 0.6109, 0.3593, 0.022], ["C", 0.8891, 0.8593, 0.022], ["C", 0.6744, 0.442, 0.628], ["C", 0.8256, 0.942, 0.628], ["C", 0.5125, 0.3006, 0.693], ["C", 0.9875, 0.8006, 0.693], ["C", 0.0196, 0.2995, 1.084], ["C", 0.4804, 0.7995, 1.084], ["C", 0.1167, 0.2408, 1.756], ["C", 0.3833, 0.7408, 1.756], ["O", 0.7192, 0.5302, -2.482], ["O", 0.7808, 0.0302, -2.482], ["O", 0.2192, 0.9698, 2.482], ["O", 0.2808, 0.4698, 2.482], ["N", 0.2173, 0.941, -1.856], ["N", 0.2827, 0.441, -1.856], ["N", 0.1135, 0.0043, -1.572], ["N", 0.3865, 0.5043, -1.572], ["N", 0.6643, 0.3367, -1.185], ["N", 0.8357, 0.8367, -1.185], ["N", 0.1638, 0.4563, -1.112], ["N", 0.3362, 0.9563, -1.112], ["N", 0.188, 0.5291, -0.317], ["N", 0.312, 0.0291, -0.317], ["N", 0.5289, 0.7794, -0.143], ["N", 0.9711, 0.2794, -0.143], ["N", 0.0289, 0.7206, 0.143], ["N", 0.4711, 0.2206, 0.143], ["N", 0.6879, 0.9709, 0.317], ["N", 0.8121, 0.4709, 0.317], ["N", 0.6638, 0.0437, 1.112], ["N", 0.8362, 0.5437, 1.112], ["N", 0.1643, 0.1633, 1.185], ["N", 0.3357, 0.6633, 1.185], ["N", 0.6135, 0.4957, 1.572], ["N", 0.8865, 0.9957, 1.572], ["N", 0.7173, 0.559, 1.856], ["N", 0.7827, 0.059, 1.856], ["H", 0.7248, 0.518, -3.43], ["H", 0.7752, 0.018, -3.43], ["H", 0.661, 0.243, -2.739], ["H", 0.839, 0.743, -2.739], ["H", 0.6162, 0.5149, -2.243], ["H", 0.8838, 0.0149, -2.243], ["H", 0.5264, 0.6846, -1.699], ["H", 0.9736, 0.1846, -1.699], ["H", 0.0159, 0.6354, -1.516], ["H", 0.4841, 0.1354, -1.516], ["H", 0.5159, 0.8646, 1.516], ["H", 0.9841, 0.3646, 1.516], ["H", 0.0264, 0.8154, 1.699], ["H", 0.4736, 0.3154, 1.699], ["H", 0.1162, 0.9851, 2.243], ["H", 0.3838, 0.4851, 2.243], ["H", 0.161, 0.257, 2.739], ["H", 0.339, 0.757, 2.739], ["H", 0.2248, 0.982, 3.43], ["H", 0.2752, 0.482, 3.43], ["I", 0.5583, 0.8415, -4.143], ["I", 0.9417, 0.3415, -4.143], ["I", 0.0583, 0.6585, 4.143], ["I", 0.4417, 0.1585, 4.143]], "relaxed_in": "r²SCAN+rVV10"}, "bulk_crystal": {"cell": {"a": 7.173, "b": 10.095, "c": 15.936, "beta": 112.76}, "sites": [["Cd", "4e", 0.2431, 0.0555, 0.1474], ["C", "4e", 0.0912, 0.745, 0.3234], ["C", "4e", 0.09, 0.1705, 0.8483], ["C", "4e", 0.1794, 0.659, 0.7878], ["C", "4e", 0.1835, 0.239, 0.3114], ["C", "4e", 0.1954, 0.689, 0.4133], ["O", "4e", 0.283, 0.2509, 0.0774], ["N", "4e", 0.0888, 0.618, 0.7023], ["N", "4e", 0.0931, 0.1973, 0.2262], ["N", "4e", 0.1098, 0.6046, 0.4518], ["N", "4e", 0.2578, 0.573, 0.5307], ["N", "4e", 0.3901, 0.709, 0.4664], ["N", "4e", 0.4253, 0.6349, 0.5395], ["H", "4e", 0.1613, 0.1394, 0.9185], ["H", "4e", 0.2982, 0.1696, 0.6141], ["H", "4e", 0.325, 0.6156, 0.8282], ["H", "4e", 0.3337, 0.2014, 0.3506], ["H", "4e", 0.4042, 0.2472, 0.0619], ["I", "4e", 0.3667, 0.5428, 0.2132]], "relaxed_in": "r²SCAN+rVV10", "starting_structure": "a measured one from the Crystallography Open Database"}}, "ground_state": {"method": "r²SCAN+rVV10", "program": "dft", "energy_above_hull_meV_per_atom": 234, "magnetic_order": "none"}, "notes_on_the_results": {"notes": ["The state of the free layer is in doubt, since its cell was still changing at our limit on its steps. So the relaxed layer's figures are unreliable, and none is given as a value. Its structure is given as its runs left it.", "The layer changes its shape when it's freed, with atoms moving by up to 2.3 Å.", "Where the edges lie is less sure than the gap, since other valleys may come close.", "In HSE06, by the DFT code, at the same positions and without spin–orbit coupling, the layer's gap is 2.92 eV, direct or nearly so. The crystal's gap in HSE06 is 3.38 eV.", "In the DFT code's r²SCAN+rVV10, the layer's gap is 1.85 eV with spin–orbit coupling and 2.07 eV without. The edges weren't searched for, so the gap with it may be narrower.", "The remaining notes are on the crystal's structure and ground state.", "The ground state's band edges weren't searched for again with spin–orbit coupling, so its gap with that may be too wide."]}, "run_times": {"this_property": ["r²SCAN+rVV10 single point, 8 runs (76 atoms): from 17 s (24 k-points) to 30 s (6 k-points, cell with vacuum) on 16 vCPUs (AMD EPYC), summing to 2.8 min.", "r²SCAN+rVV10 relaxation in a fixed cell, 12 runs (76 atoms): from 64 s (24 k-points, 15 steps) to 3.4 min (6 k-points, cell with vacuum, 29 steps) on 16 vCPUs (AMD EPYC), summing to 25 min.", "r²SCAN+rVV10 single point with band energies, 4 runs (76 atoms, cell with vacuum): from 54 s (6 k-points, bands at 24 k-points) to 85 s (4 k-points, bands at 40 k-points) on 16 vCPUs (AMD EPYC), summing to 4.7 min.", "HSE06 single point with band energies (76 atoms, 2 k-points, bands at 1 k-point, cell with vacuum): 44 s on 32 vCPUs (AMD EPYC).", "HSE06 single point (76 atoms, 6 k-points): 37 s on 32 vCPUs (Intel Xeon).", "r²SCAN+rVV10+SOC single point with band energies (76 atoms, 4 k-points, bands at 14 k-points, cell with vacuum): 2.1 min on 16 vCPUs (AMD EPYC).", "Together these used 10 vCPU-hours."]}}